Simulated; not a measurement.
{"formula": "Sr2DyMoO6", "space_group": "P2_1/c", "property": "refractive index and optical absorption", "method": {"name": "r²SCAN+U by independent particles, moved to HSE06's gap, without excitons, local fields, phonons or spin–orbit coupling", "program": "our DFT code", "known_error": "We have no test on magnets or with 4f electrons held in the core, and in our tests on 54 other crystals with direct gaps over 1.2 eV, it missed the refractive index measured below the gap by 3% on average."}, "notes": ["In a magnet one shift for all transitions is crude, and those within an ion's own shell, which colour many such crystals, are missing. The 4f electrons of Dy are held in the core, so every transition from or to them is missing, and the real crystal can absorb light below these onsets.", "The onsets share the error of HSE06's gap. In our one test on a magnet of a 4d or 5d metal HSE06's gap was about 2 eV wider than the measured one, and in 44 magnetic insulators of 3d metals it missed by 0.7 eV on average.", "Coordinates of k are in the reciprocal axes of the conventional cell.", "The remaining notes are on the crystal's structure and ground state.", "Dy is calculated as trivalent, with its 4f electrons held in the core, so their moment and levels are left out. Its PAW file is pslibrary's, regenerated with an added f projector that was set by agreement with VASP.", "The gap in r²SCAN+U may be too narrow, but a U on Mo or W can also open a gap in a crystal that is really a metal.", "r²SCAN+U can choose the wrong magnetic order, or give one to a crystal that really has none.", "A U can give moments to a compound with one d electron that really has none, as it does the metal SrVO₃, and VO₂, whose ions really pair."], "caution": "Some of these results are doubtful; see the notes after them.", "structure": {"cell": {"a": 5.77, "b": 5.832, "c": 10.037, "beta": 124.49}, "sites": [["Sr", "4e", 0.2569, 0.0379, 0.7521], ["Dy", "2a", 0, 0, 0], ["Mo", "2d", 0.5, 0, 0.5], ["O", "4e", 0.189, 0.0207, 0.2638], ["O", "4e", 0.2641, 0.6876, 0.0349], ["O", "4e", 0.3485, 0.2192, 0.0415]], "relaxed_in": "r²SCAN+U (U = 2.7 eV on Mo)", "starting_structure": "a calculated one from the Materials Project"}, "values": {"refractive_index_at_long_wavelengths": 2.19, "electronic_permittivity": 4.79, "refractive_index_at_589_nm": 1.71, "refractive_index_at_589_nm_by_polarisation": {"nearly perpendicular to the ab plane": 1.39, "along b": 1.83, "at 4° from a": 1.92}, "birefringence_at_long_wavelengths": 0.039, "birefringence_at_589_nm": 0.529, "abbe_number": null, "onset_of_direct_absorption_at_1_per_μm_eV": 1.79, "onset_above_band_gap_eV": 0.58, "onset_of_direct_absorption_at_10_per_μm_eV": 1.89, "direct_absorption_at_589_nm_per_μm": 8.0, "efficiency_of_an_ideal_solar_cell_0.5_μm_thick_by_direct_absorption_percent": 11.3}, "ground_state": {"method": "r²SCAN+U", "program": "our DFT code", "energy_above_hull_meV_per_atom": 0, "magnetic_order_without_4f_moments": "ferromagnetic"}, "notes_on_the_results": {"notes": ["Every transition is moved up by 0.34 eV, which makes the least direct gap 1.37 eV, as in HSE06. The band gap in HSE06 is 1.21 eV, and without phonons nothing is absorbed between the two.", "The transition across r²SCAN+U's least direct gap, at a point near k = (0, 0, 0.4), is forbidden or nearly so: its Kane energy 2|p|²/m is under 0.01 eV. The first transition at that point whose mean Kane energy is 1 eV or more lies 2.25 eV higher.", "Direct absorption that is under 1 per μm, but can still matter in a thick piece, begins at the least direct gap of 1.37 eV.", "The polarisations' onsets lie close together: their spread, from where one reaches 1 per μm to where all do, is 0.05 eV.", "Up to 8 eV, the mean ε₂, smoothed, has peaks of 2.8 at 2.0 eV and 4.1 at 4.5 eV.", "Light of 589 nm lies above the direct gap, so the index there is the real part of a complex one, which we haven't tested and which can change fast with the wavelength. The mean index doesn't rise from 656 nm to 486, where it is 2.80 and 2.14, so it has no Abbe number.", "Sunlight (AM1.5G) offers 39.5 mA/cm² above the band gap of 1.21 eV, of which a film 500 nm thick on a mirror, with no reflection at its front, absorbs 13.8 by direct transitions. With only the radiative loss of a perfect absorber with that gap, a film's efficiency would be 11.3%.", "HSE06 can hold up moments and open a false gap in a compound of a 4d or 5d metal that is really a metal, as many ruthenates and molybdates are."]}, "run_times": {"this_property": ["Our DFT code, HSE06 single point with band energies, 2 runs (20 atoms, 24 k-points, bands at 5 k-points, spin-polarised): 4.9 to 5.5 min each on 16 vCPUs (AMD EPYC).", "Our DFT code, PBEsol+U single point, 2 runs (20 atoms, 8 k-points, spin-polarised): 14 to 15 s each on 4 vCPUs (AMD EPYC).", "Our DFT code, PBEsol+U search for the lowest filling of the orbitals (20 atoms, 8 k-points, spin-polarised, light settings): 2.2 min on 4 vCPUs (AMD EPYC).", "Our DFT code, r²SCAN+U single point with independent-particle optics, 2 runs (20 atoms, 192 k-points, spin-polarised): 66 s (1 k-point for the optics, 66 empty bands) and 20 min (100 empty bands) on 16 vCPUs (AMD EPYC).", "Together these used 8.4 vCPU-hours."]}}